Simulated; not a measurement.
{"formula": "BaSnTeO6", "space_group": "P312", "property": "spin–orbit splittings at the band edges", "method": {"name": "r²SCAN with spin–orbit coupling", "program": "dft", "known_error": "In our tests on 11 semiconductors with no atom heavier than tellurium, r²SCAN's split-off energies were typically 5% under the measured ones (in Carrier and Wei, arXiv:cond-mat/0403409), while its gaps are usually too narrow, and its spin splittings have had only one test against measurement (Sakano et al., arXiv:1205.3005)."}, "notes": ["The bands, and so the gap, were made self-consistent with spin–orbit coupling, with no atom moved.", "Coordinates of k are in the reciprocal axes of the conventional cell.", "The remaining notes are on the crystal's structure and ground state.", "The gap in r²SCAN is typically 20 to 30% too narrow, by our tests."], "structure": {"cell": {"a": 5.352, "c": 5.778}, "sites": [["Ba", "1a", 0, 0, 0], ["Sn", "1d", "1/3", "2/3", 0.5], ["Te", "1f", "2/3", "1/3", 0.5], ["O", "6l", 0.3922, 0.0184, 0.6927]], "relaxed_in": "r²SCAN", "starting_structure": "a calculated one, made by putting other elements into a structure from the Materials Project or the Crystallography Open Database and relaxing it with the learned potential PET-OMat"}, "values": {"r²SCAN_gap_without_the_coupling_eV": 3.52, "r²SCAN_gap_with_the_coupling_eV": 3.51, "valence_top_at": "near k = (0.15, 0.14, 0.09)", "conduction_bottom_at": "Γ", "valence_spin_splitting_meV": 27, "conduction_spin_splitting_meV": 0, "conduction_spin_splitting_coefficient_α_eV_Å": "under 0.05"}, "ground_state": {"method": "r²SCAN", "program": "dft", "energy_above_hull_meV_per_atom": 0, "magnetic_order": "none"}, "notes_on_the_results": {"notes": ["Without the coupling, neither edge is a threefold level that lies clear of the other bands, so no split-off energy is given.", "Spins at the valence edge: the band's two branches lie 27 meV apart. The edge is a valley away from the k-points at which time reversal makes them meet, so it has no linear coefficient. Of such points the band comes nearest to the edge at Γ, 74 meV lower, near which its branches part by 2αk, with α of 0.20 eV Å along [0 0 1] and next to nothing across it.", "Spins at the conduction edge: the band's two branches lie within 1 meV of each other. Near Γ they have no splitting that is linear in k, or one with a coefficient under 0.05 eV Å."]}, "run_times": {"this_property": ["r²SCAN+SOC single point with band energies (9 atoms, 81 k-points, with a search for the band edges over many further k-points): 18 s on 16 vCPUs (AMD EPYC)."]}}